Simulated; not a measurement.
{"formula": "Pa2Br8Cl", "space_group": "C2/m", "property": "electric field gradients and quadrupole couplings", "method": {"name": "r²SCAN+rVV10", "program": "dft", "known_error": "In our tests on 74 crystals, none a known magnet or with a U, 83 quadrupole couplings lay typically 10% from the measured ones, but small ones can be far off, and in four salts with nearly degenerate d orbitals Fe's Mössbauer splittings were mostly 1.6 to 3 times too large."}, "notes": ["The gradients are for atoms at rest. Vzz is the tensor's principal value of largest size. A coupling is the size of eQVzz/h, for the isotope's tabulated quadrupole moment Q (Stone, IAEA, INDC(NDS)-0833, 2021). A site's number counts its element's sites in the structure's order.", "Spin–orbit coupling is left out, which can move the gradients at and beside Pa. In our tests it moved some heavy elements' by next to nothing, and Bi's in Bi₂Se₃ by over half.", "The gradients are those of the magnetic state, whose order, uneven filling of the orbitals or slight distortion can give a site a gradient or an asymmetry that the structure's symmetry forbids. Where it makes a site's atoms differ, the largest is given. An NQR line leaves out the hyperfine field of that order, which would split it.", "The remaining notes are on the crystal's structure and ground state.", "Few compounds of Pa have been made, so a missing competing phase is likelier than usual.", "A partly filled 5f shell has several states in r²SCAN, and a calculation can end in one that is up to 0.1 eV per atom above the lowest, with another gap and another ranking of the magnetic orders.", "r²SCAN puts the filled 5f levels of protactinium too high and the empty ones too low, so the real gap may be much wider than r²SCAN's, as it was by 1.5 to 2 eV in our tests of three dioxides.", "r²SCAN+rVV10 can choose the wrong magnetic order, or give one to a crystal that really has none."], "caution": "The crystal's structure or ground state is in some doubt; see the notes after the results.", "structure": {"cell": {"a": 8.169, "b": 12.231, "c": 8.362, "beta": 64.97}, "sites": [["Pa", "4i", 0.1944, 0, 0.2039], ["Br", "4i", 0.1835, 0, 0.5567], ["Br", "4i", 0.5595, 0, 0.1705], ["Br", "8j", 0.1932, 0.2163, 0.2329], ["Cl", "2a", 0, 0, 0]], "relaxed_in": "r²SCAN+rVV10", "starting_structure": "a calculated one from the Alexandria database"}, "values": {"sites": {"Pa": {"Vzz_1e21_V_per_m2": null}, "Br1": {"Vzz_1e21_V_per_m2": -13.5, "asymmetry": 0.79, "isotope": "79Br", "quadrupole_coupling_size_MHz": 101, "highest_NQR_line_MHz": 55.4}, "Br2": {"Vzz_1e21_V_per_m2": 11.4, "asymmetry": 0.66, "isotope": "79Br", "quadrupole_coupling_size_MHz": 84.9, "highest_NQR_line_MHz": 45.4}, "Br3": {"Vzz_1e21_V_per_m2": 6.41, "asymmetry": 0.06, "isotope": "79Br", "quadrupole_coupling_size_MHz": 47.9, "highest_NQR_line_MHz": 23.9}, "Cl": {"Vzz_1e21_V_per_m2": 10.3, "asymmetry": 0.38, "Vzz_axis": "towards a neighbouring Pa", "isotope": "35Cl", "quadrupole_coupling_size_MHz": 20.3, "highest_NQR_line_MHz": 10.4}}}, "ground_state": {"method": "r²SCAN+rVV10", "program": "dft", "energy_above_hull_meV_per_atom": 21, "magnetic_order": "ferromagnetic", "kind_of_order_is_decided_in_this_method": false}, "notes_on_the_results": {"notes": ["In 10²¹ V/m², Vzz comes out as −26.3 (asymmetry 0.24) at Pa. That isn't given as a value, since the f shell may be partly filled, and this calculation can't be relied on for which of its orbitals are filled.", "By Löwdin's projections, Cl's p orbital along the axis of Vzz holds 1.66 electrons, and the two across it 1.84 each on average. These counts move charge from anions to cations, so they compare only between sites with like neighbours, and to about 0.03 electron. In our tests an imbalance of under 0.2 electron followed the gradient poorly.", "The remaining notes are on the crystal's structure and ground state.", "The crystal's relaxation moved far from the starting structure.", "The ground state's moments on protactinium are the spins alone, without the orbital moments that spin–orbit coupling brings. The real moments on protactinium, and their order, may be quite different, or they may vanish.", "The magnetic order is undecided, since the runs disagree on how the lowest states rank."]}, "run_times": {"this_property": ["r²SCAN+rVV10 single point with electric field gradients (11 atoms, 96 k-points, spin-polarised): 86 s on 16 vCPUs (Intel Xeon).", "r²SCAN+rVV10 single point (11 atoms, 96 k-points, spin-polarised): 62 s on 16 vCPUs (Intel Xeon).", "Together these used 39 vCPU-minutes."]}}